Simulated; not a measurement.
{"formula": "CuMoO4", "space_group": "P-1", "property": "electronic permittivity and Born charges", "method": {"name": "HSE06 perturbation theory, with the ions held, on the structure from r²SCAN, in its magnetic order", "program": "dft", "known_error": "In our tests of HSE06 on 15 magnetic insulators, beside four in which it gave no value or didn't finish, the electronic permittivity was typically 6% from the measured one, and no crystal's mean error was much over 10%, except in two compounds of Eu, whose values were 20 and 51% too high."}, "notes": ["The indices and the reflectance, at normal incidence, hold well below the gap and above the vibrations, and the polarisability is by Clausius and Mossotti's relation. A single permittivity is a mean over directions, and the single index and the reflectance follow from the mean electronic permittivity. The principal indices are listed lowest first, and the birefringence is their spread.", "Tensors have x along a and y in the plane of a and b, and a Born tensor is that of the atom at its site's listed position, with a row for each direction of the field. An element's sites are numbered in the structure's order.", "The structure's stability wasn't tested in HSE06.", "The remaining notes are on the crystal's structure and ground state.", "A crystal with this formula and space group has been made, but this one began from another, predicted structure, and needn't have the same arrangement of atoms.", "r²SCAN can choose the wrong magnetic order, or give one to a crystal that really has none."], "caution": "Some of these results are doubtful; see the notes after them.", "values": {"electronic_permittivity": 4.7, "refractive_index": 2.17, "principal_refractive_indices": [2.056, 2.155, 2.287], "birefringence": 0.231, "reflectance_below_the_gap": 0.136, "electronic_polarisability_Å3_per_formula_unit": 9.52, "electronic_permittivity_tensor": [[4.42, 0.29, -0.14], [0.29, 5.12, 0.13], [-0.14, 0.13, 4.56]], "born_charges_e": [{"site": "Cu", "mean": 2.49, "tensor": [[1.79, 0.54, -0.59], [0.23, 3.08, 0.47], [0.04, 0.16, 2.59]]}, {"site": "Mo", "mean": 5.51, "tensor": [[5.94, 0.04, 0.06], [0.43, 5.56, -0.41], [-0.49, 0.26, 5.04]]}, {"site": "O1", "mean": -1.97, "tensor": [[-2.78, -1.3, 0.51], [-1.5, -2.09, 0.12], [0.27, -0.08, -1.03]]}, {"site": "O2", "mean": -1.92, "tensor": [[-1.36, 0.78, 0.3], [0.96, -3.33, -0.62], [-0.01, -0.57, -1.09]]}, {"site": "O3", "mean": -1.83, "tensor": [[-1.01, 0.05, 0.65], [0.05, -0.69, -0.29], [0.97, -0.53, -3.79]]}, {"site": "O4", "mean": -2.27, "tensor": [[-2.58, -0.11, -0.93], [-0.18, -2.52, 0.73], [-0.77, 0.76, -1.73]]}]}, "structure": {"cell": {"a": 5.183, "b": 5.304, "c": 5.775, "alpha": 113.23, "beta": 92.8, "gamma": 96.07}, "sites": [["Cu", "2i", 0.2389, 0.0418, 0.1485], ["Mo", "2i", 0.2418, 0.4452, 0.7951], ["O", "2i", 0.0743, 0.7356, 0.2177], ["O", "2i", 0.159, 0.7697, 0.7995], ["O", "2i", 0.3414, 0.263, 0.4998], ["O", "2i", 0.4005, 0.306, 0.0285]], "relaxed_in": "r²SCAN", "starting_structure": "a calculated one from the Open Quantum Materials Database"}, "ground_state": {"method": "r²SCAN", "program": "dft", "energy_above_hull_meV_per_atom": 28, "magnetic_order": "antiferromagnetic"}, "notes_on_the_results": {"notes": ["Where the gap without exact exchange is narrow or closed, as it is here, HSE06's electronic permittivity can be far off.", "The remaining notes are on the crystal's structure and ground state.", "The crystal lies 28 meV per atom above another structure of this formula, a measured one (COD 1535336) in space group P-1 too but with its atoms arranged differently.", "Without a U, the gap in r²SCAN of a compound with moments on an open d shell can be several times too narrow."]}, "run_times": {"this_property": ["HSE06 single point (24 atoms, 32 k-points, spin-polarised): 55 s on 16 vCPUs (AMD EPYC).", "HSE06 DFPT permittivity and Born charges with their ground state (24 atoms, 32 k-points, further k-points of its own for the field's response, spin-polarised): 9.8 min on 32 vCPUs (AMD EPYC).", "Together these used 5.5 vCPU-hours."]}}